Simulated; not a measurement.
{"material": "amorphous La₅₉Si₄₁ oxide", "nominal_atomic_percent": {"La": 21.81, "O": 63.03, "Si": 15.16}, "how_its_cells_were_made": "The learned potential PET-MAD-S 1.6 cooled 6 melts of about 100 atoms (starting temperature 4000 to 4500 K) at 88 to 98 K/ps, with its pressure corrected to DFT's, to 45% of their starting temperature, and then to 300 K in a few ps. VASP, in r²SCAN+rVV10 without spin, then relaxed each glass's atoms and volume at 0 K. Springs kept the hot anions from pairing. So fast a quench leaves more disorder than a real glass has, and the composition may really crystallise or unmix.", "cell": "Number 5 of 6. One cell's values scatter about the glass's.", "atoms_in_the_cell": {"La": 22, "O": 63, "Si": 15}, "structure": {"method": "A learned potential's quench, last relaxed in r²SCAN+rVV10 by our DFT code.", "cubic_cell_side_angstrom": 11.305, "positions_angstrom": {"La": [[6.9, 2.37, 7.09], [9.68, 2.7, 10.6], [0.56, 9.3, 3.59], [0.59, 1.71, 6.84], [0.94, 4.74, 1.36], [8.83, 6.55, 10.93], [0.94, 8.78, 7.96], [4.58, 10.21, 8.08], [8.02, 11.2, 3.18], [5.69, 1.88, 10.66], [7.74, 6.32, 5.72], [5.76, 7.92, 2.86], [0.21, 5.93, 5.42], [3.87, 0.25, 4.51], [8.26, 10.81, 8.97], [4.21, 5.41, 6.56], [0.25, 1.68, 3.03], [4.57, 5.93, 10.82], [1.62, 4.87, 8.95], [3.08, 10.43, 1.2], [8.28, 4.05, 2.48], [10.3, 9.96, 0.48]], "O": [[8.0, 6.67, 1.81], [4.46, 5.91, 2.02], [5.91, 1.49, 4.0], [7.54, 1.66, 9.27], [9.88, 8.5, 2.51], [10.33, 11.09, 2.49], [6.82, 9.89, 1.58], [8.26, 4.31, 0.23], [4.63, 2.92, 6.55], [5.84, 3.95, 9.59], [1.9, 7.55, 4.66], [10.46, 5.46, 9.58], [6.28, 5.38, 3.85], [6.13, 10.06, 4.58], [5.49, 3.49, 2.19], [3.23, 0.6, 6.78], [4.83, 1.3, 8.56], [2.85, 1.19, 10.52], [3.73, 5.95, 8.68], [5.4, 8.23, 0.28], [8.18, 3.81, 5.4], [1.96, 11.12, 3.04], [3.25, 9.27, 6.2], [10.85, 3.12, 5.14], [11.19, 10.96, 5.47], [10.64, 8.44, 5.58], [6.58, 11.09, 6.98], [2.04, 6.44, 11.02], [1.09, 6.67, 7.49], [9.47, 0.4, 10.68], [5.97, 10.53, 10.29], [1.04, 11.05, 0.06], [3.4, 3.75, 10.99], [6.43, 5.07, 7.29], [2.47, 2.74, 8.12], [9.04, 1.96, 3.78], [1.42, 8.61, 1.26], [6.88, 8.51, 6.79], [2.09, 4.46, 6.01], [8.36, 4.24, 8.69], [0.9, 3.16, 10.61], [1.98, 2.42, 1.51], [7.12, 1.68, 1.61], [9.13, 1.62, 6.51], [8.58, 10.22, 5.48], [2.21, 2.15, 4.65], [3.67, 9.16, 3.52], [9.65, 5.83, 7.0], [10.05, 9.86, 7.68], [4.58, 0.95, 1.79], [2.71, 10.08, 9.52], [11.01, 6.66, 0.83], [0.75, 0.34, 8.74], [8.02, 8.98, 10.72], [0.21, 8.36, 10.2], [7.8, 7.96, 4.01], [4.57, 7.21, 5.03], [10.84, 3.56, 7.98], [6.85, 6.34, 9.64], [1.31, 4.47, 3.57], [9.57, 6.05, 3.8], [3.88, 4.25, 4.13], [10.42, 3.31, 1.6]], "Si": [[6.54, 9.39, 0.05], [0.91, 7.54, 0.13], [9.31, 2.65, 5.25], [2.37, 3.76, 4.57], [10.08, 9.9, 6.06], [3.35, 8.27, 4.89], [1.74, 0.05, 9.94], [5.74, 1.87, 2.45], [8.91, 7.32, 3.0], [9.85, 4.81, 8.22], [6.85, 4.95, 8.86], [6.99, 9.86, 5.93], [4.99, 4.8, 3.06], [3.75, 1.98, 7.53], [2.3, 2.58, 11.24]]}}, "density": {"method": "The volume that VASP's r²SCAN+rVV10 gave after the learned potential's quench.", "known_error": "It was 4% from the measured density (root mean square) in 45 oxide glasses and dense films.", "g_per_cm3": 5.15}, "thermal_conductivity": {"method": "Calculated by the harmonic theory of Allen and Feldman, in r²SCAN+rVV10 without spin, by our plane-wave PAW DFT code. That relaxed the cell's atoms again at its volume, to 0.003 eV/Å, and found its force constants by perturbation theory, at 500 eV and Γ. They were interpolated to 4×4×4 wavevectors, with the long-ranged forces of the Born charges. A mode's diffusivity sums its couplings to the others by the heat flux, and we gave that sum's delta function a Gaussian's standard deviation of 1 meV, which is four spacings of the lower half of the modes. The modes have Bose–Einstein statistics, and the structure is frozen at every temperature. Anharmonicity, the long free paths of sound waves, any electrons' heat and a film's interfaces are left out.", "known_error": "It usually reads low, and it failed its check on films. For about 55 bulk oxide glasses at room temperature, it gave a median 0.8 of the measured value, and 0.65 to 1.1 for eight in ten. About a quarter of those were measured as diffusivities, which we multiplied by our own heat capacities. For 19 oxide and nitride films the median was 0.8 too, but that range was 0.5 to 1.6, and it predicted the changes between one laboratory's films no better than assuming none. In–Zn and In–Ga–Zn oxides read 0.45 to 0.75, and no oxide of Hf or Zr could be checked. Other temperatures are nearly unchecked, and the cold values can be much lower still, as Si₃N₄'s was at 100 K.", "at_300_k_w_per_m_k": 0.64, "along_x_y_and_z_at_300_k_w_per_m_k": [0.651, 0.607, 0.664], "by_temperature_w_per_m_k": {"100 K": 0.379, "150 K": 0.486, "200 K": 0.556, "250 K": 0.605, "300 K": 0.64, "400 K": 0.686, "500 K": 0.713, "600 K": 0.729}}, "dielectric_response": {"method": "Perturbation theory in r²SCAN+rVV10 by our DFT code, on a shifted 2×2×2 mesh, with the ions' part from the harmonic modes at Γ. One soft mode can dominate that part in a cell.", "known_error": "These weren't themselves checked against measurements. In 356 oxide cells both constants were a median 2% above those of a method in VASP, whose static constant erred by about 25% against measured oxides. That one was 1.6 to 1.8 times too high for five of nine films with much La or Zr, and only 0.4 to 0.6 of the four highest measured constants, those of Nb₂O₅, SrTa₂O₆, LaLuO₃ and a bismuth borate.", "electronic_dielectric_constant": 3.54, "static_dielectric_constant": 18.0, "mean_born_charges_e": {"La": 4.07, "O": -2.17, "Si": 3.15}}, "run_times": ["r²SCAN+rVV10 relaxation, perturbation theory with a field and Allen–Feldman sums in our DFT code (100 atoms): 723 s on 16 vCPUs (AMD EPYC)."]}